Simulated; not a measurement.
{"formula": "HfZrO4", "space_group": "P2_1", "property": "point defect", "of": {"defect": "Zr on Hf's site"}, "method": {"name": "HSE06 supercell at one k-point, with the atoms relaxed from where r²SCAN left them after a search in PBEsol, and corrected for its size, with r²SCAN's changes of energy in a larger supercell of 192 atoms", "program": "VASP 6.6.1, with our DFT code for the band gap and the permittivities, and pydefect 0.10.1 for the correction", "known_error": "This sort of defect wasn't checked systematically, but donors' levels deeper than 0.1 eV were 0.3 eV from measured ones on average, and anion vacancies' 0.5 eV; those tests had no larger supercell and no relaxation in the hybrid."}, "notes": ["Charges from +2 to −4 were calculated, in a supercell of 96 atoms whose images lie 10.5 Å apart. There, at one mean-value k-point, away from Γ, VASP relaxed 59 defect structures with PBEsol, and then, with r²SCAN, the best at each charge that the defect held. A relaxation stops, often at its first step in the second functional, once it is predicted to gain under 4 meV more in the first or 8 meV in the second, and that gain is counted. One that runs out of steps may have up to 50 meV left. The size correction (after Kumagai and Oba) uses a static permittivity of 20 to 26 by axis.", "Where Zr has a partly filled d or f shell, its levels are less sure, since its starting structures and spins are r²SCAN's, and a hybrid too can misplace such a shell.", "An electron that might trap itself beside it wasn't sought. This Zr has no valence electron left to give once the defect's charge is 0, so at +2 the further holes are on the host's atoms, some of which may have formed a new bond. Only the nearest neighbours are listed, so longer bonds may be left out.", "The remaining notes are on the crystal's structure and ground state.", "The gap in r²SCAN is typically 20 to 30% too narrow, by our tests."], "caution": "Some of these results are doubtful; see the notes after them.", "structure": {"cell": {"a": 5.051, "b": 5.078, "c": 5.267, "beta": 90.03}, "sites": [["Hf", "2a", 0.2324, 0, 0.032], ["Zr", "2a", 0.2341, 0.5011, 0.4687], ["O", "2a", 0.0367, 0.2498, 0.7327], ["O", "2a", 0.0386, 0.7501, 0.7709], ["O", "2a", 0.428, 0.1387, 0.3662], ["O", "2a", 0.4338, 0.6433, 0.133]], "relaxed_in": "r²SCAN", "starting_structure": "an ordered model of a disordered alloy, made by putting other elements into a structure from the Materials Project or the Crystallography Open Database and relaxing it with the learned potential PET-OMat"}, "values": {"host_band_gap_eV": 5.74, "stable_charges": null, "transition_levels": [{"charges": "+2/0", "above_valence_band_eV": null, "below_conduction_band_eV": null}, {"charges": "0/-3", "above_valence_band_eV": null, "below_conduction_band_eV": null}]}, "ground_state": {"method": "r²SCAN", "program": "our DFT code", "energy_above_hull_meV_per_atom": 19, "magnetic_order": "none"}, "notes_on_the_results": {"notes": ["VASP then relaxed the perfect cell and seven of the defect's structures in HSE06, on the same lattice. The perfect cell's atoms moved by up to 0.03 Å, which gained 0.05 eV, and the defect's structures were given the same moves beforehand. The valence-band top is the perfect cell's highest level, moved by r²SCAN's step from its k-point to the true top. The gap of 5.74 eV is HSE06's by our DFT code on r²SCAN's structure, plus the 0.03 eV by which relaxing widened it at the cell's k-point. These values leave out spin–orbit coupling, which narrows the ground state's gap by 0.03 eV.", "The study in r²SCAN has these doubts. At a charge of −2, but for the move of the conduction-band bottom to HSE06's, electrons are bound hardly more deeply than in the perfect crystal, if at all, and may lie on the host. So that charge isn't counted. A hole traps itself beside it by 0.56 eV, and in the perfect crystal by 0.58 eV, so the defect hardly binds it, and the energy and levels at a charge of +1 aren't counted. Whether a charge more positive than 0 is stable isn't known, since that turns on an energy that this method can't give. Whether a charge more negative than 0 is stable isn't known, since that turns on an energy that this method can't give. The hybrid started only from its structures, so a level beside a charge of +1 and −2 isn't settled here either.", "With r²SCAN, VASP also relaxed the states that are stable or nearly so in a larger supercell, of 192 atoms whose images lie 14.3 Å apart, and corrected them likewise. That changed their energies by +0.02 eV at +2, +0.01 eV at +1, 0.00 eV at 0, 0.00 eV at −1, +0.03 eV at −2 and −0.11 eV at −3. HSE06 wasn't run in that cell, and its energies at those charges are given the same changes.", "As the Fermi level rises through the gap, the defect's charge seems to go from +2 to 0, then −3. (+2/0) isn't settled, and came out 0.66 eV above the valence-band top and 5.08 eV below the conduction-band bottom. It takes more than one electron at once (negative U), and there the charge +1 lies 0.27 eV higher. (0/−3) isn't settled, and came out 5.36 eV above the valence-band top and 0.38 eV below the conduction-band bottom. It takes more than one electron at once, but there the charge −1 lies 0.07 eV higher and −2 lies 0.04 eV higher, so near that a negative U isn't shown.", "Counting from the valence-band top, the study from r²SCAN's energies, in HSE06's gap of 5.71 eV on r²SCAN's structure, has (+2/+1) unsettled at 0.43 eV; (+1/0) at 0.56 eV; (0/−2) at 5.26 eV. That study's energy at a charge of +1 isn't plain r²SCAN's, whose self-interaction tends to spread a carrier. The trapped hole's energy is taken from its orbital, as calculated in the same structure without that carrier. Not all of that study's levels are settled.", "At a charge of 0, it has 7 O at 2.04 to 2.29 Å, where Hf had 7 O at 2.04 to 2.28 Å. At a charge of +2, it has 7 O at 2.00 to 2.29 Å, where Hf had 7 O at 2.04 to 2.28 Å, and lies 0.3 Å off the site, and one O atom has moved 0.9 Å off its site. At a charge of −3, with one unpaired electron and 79% of the atoms' spin on two Zr, it has 6 O at 2.12 to 2.33 Å, where Hf had 7 O at 2.04 to 2.28 Å, and lies 0.4 Å off the site, and one O atom has moved 0.7 Å off its site.", "The defect's own relaxation in HSE06 gained 0.04 eV at +2, 0.02 eV at +1, 0.00 eV at 0, 0.02 eV at −1, 0.02 eV at −2, 0.34 eV at −3 and 0.47 eV at −4. With self-interaction taken out, the study in r²SCAN traps a hole 0.56 eV from the valence-band top, at a charge of +1. Methods can differ by half an eV or more on such a carrier, even on one structure.", "The following capture's numbers are only for information, and aren't settled, since one of its two states isn't counted as stable. At a charge of +2 the defect can capture an electron from the conduction-band bottom, which frees 4.81 eV. The atoms then move, by 7.4 amu^½ Å in mass-weighted distance, and give 4.02 eV to phonons, so the emission peaks at 0.79 eV. Of that relaxation, 0.28 eV is the correction for the cell's size, mostly for the ions' polarisation beyond it. The motion and its forces are only those within the cell. By the forces that set off that motion, the phonons' mean energy is 64 meV, and so the Huang–Rhys factor is 63. That makes the band 1.19 eV wide at half its height in the cold, and 1.30 eV at 300 K. The two states' parabolas cross 0.04 eV up, which is the classical barrier to capture without light. Any error in HSE06's gap passes into these energies. This capture is at the level (+2/+1), 0.93 eV above the valence-band top and 4.81 eV below the conduction-band bottom. That isn't among the levels above, since the state at a charge of +1 misses being stable by 0.27 eV where it comes nearest. In that state, with one unpaired electron and 68% of the atoms' spin on one O, it has 7 O at 2.03 to 2.29 Å, where Hf had 7 O at 2.04 to 2.28 Å.", "HSE06 often makes so wide a gap too narrow, by a few tenths of an eV or, in the widest, by over 2 eV, so levels may lie further from one edge or both than is given, and one just inside the true gap may be missed."]}, "run_times": {"this_property": ["Our DFT code, r²SCAN single point (12 atoms, 90 k-points): 17 s on 4 vCPUs (Intel Xeon Platinum 8488C).", "Our DFT code, HSE06 single point with band energies (12 atoms, 36 k-points, bands at 9 k-points): 2.0 min on 16 vCPUs (AMD EPYC).", "Our DFT code, r²SCAN single point with band energies (12 atoms, 128 k-points, bands at 4 k-points): 21 s on 4 vCPUs (Intel Xeon).", "Our DFT code, r²SCAN DFPT Γ-point phonons, permittivity and Born charges with their ground state (12 atoms, 90 k-points, 90-point k-mesh for the density and further k-points of its own for the field's response): 1.8 min on 4 vCPUs (Intel Xeon 6975P-C).", "pydefect, finite-size charge corrections, 83 runs: 2 to 5 s each on 4 vCPUs (AMD EPYC), summing to 3.4 min.", "Its runs, timed or not, include those on the perfect crystal, and the semilocal search for the defect's structures."]}}